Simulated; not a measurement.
{"formula": "Ba6Pt2Zn", "space_group": "P-31m", "property": "Bader charges", "method": {"name": "r²SCAN, with Bader's analysis of the density", "program": "our DFT code", "known_error": "In our tests on over 100 crystals, our DFT code's and VASP's mean charges of an element differed by 0.01 e in the median, and by about 0.3 e at most, in perchlorates, where our DFT code's match a calculation with all the electrons."}, "notes": ["A Bader charge is not an oxidation state: in a salt it's usually smaller, and in an alloy it also counts how the atoms share the space.", "Our own script averages the atoms' charges, and gives any maximum of the density on a bond between two like atoms of a non-metal or metalloid to those atoms.", "Electrons between the atoms, as in an electride, count as an atom's unless the density has a maximum there.", "The values leave out spin–orbit coupling."], "caution": "The crystal's structure or ground state is in some doubt; see the notes after the results.", "values": {"mean_charges_e": {"Ba": 0.92, "Pt": -1.88, "Zn": -1.75}, "mean_basin_volumes_Å3": {"Ba": 43.7, "Pt": 46.7, "Zn": 66.2}}, "structure": {"cell": {"a": 8.002, "c": 7.606}, "sites": [["Ba", "6k", 0.35, 0, 0.231], ["Pt", "2c", "1/3", "2/3", 0], ["Zn", "1b", 0, 0, 0.5]], "relaxed_in": "r²SCAN", "starting_structure": "a calculated one from the Alexandria database"}, "ground_state": {"method": "r²SCAN", "program": "our DFT code", "energy_above_hull_meV_per_atom": 36, "magnetic_order": "ferromagnetic"}, "notes_on_the_results": {"notes": ["The remaining notes are on the crystal's structure and ground state.", "DFT often gives a metal weak moments that the real one lacks, so this one's may not be real."]}, "run_times": {"this_property": ["Our DFT code, r²SCAN single point with Bader charges, 2 runs (9 atoms, 252 k-points, spin-polarised): 62 to 73 s each on 16 vCPUs (AMD EPYC)."]}}